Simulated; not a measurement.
{"formula": "Y8Ni", "space_group": "P-62m", "property": "magnetic ground state among collinear orders", "method": {"name": "r²SCAN", "program": "dft", "known_error": "On metals with no moment on V to Ni or in an f shell in our tests, it told rightly whether a magnet has a net moment or is an antiferromagnet in 4 of 7, gave moments to 7 of 18 that have no magnetic order, and made weak magnets' moments several times too large. Its competing phases and elements may have used any of our builds. Put on one zero, their energies agreed within 0.13 meV per atom in nine of ten, but about one magnetic run in fifty ended in another state."}, "notes": ["The moments are spins alone, and a site's is that within a sphere whose radius is about 0.4 of its atom's shortest bond.", "A label such as Y1 counts that element's sites, in the structure's order."], "caution": "Some of these results are doubtful; see the notes after them.", "structure": {"cell": {"a": 9.255, "c": 3.643}, "sites": [["Y", "2c", "1/3", "2/3", 0], ["Y", "3f", 0.2343, 0, 0], ["Y", "3g", 0.6094, 0, 0.5], ["Ni", "1b", 0, 0, 0.5]], "relaxed_in": "r²SCAN", "starting_structure": "a calculated one from the Open Quantum Materials Database"}, "values": {"magnetic_order": "antiferromagnetic", "kind_of_order_is_decided_in_this_method": false, "net_moment_μB_per_formula_unit": 0.0, "site_moments_μB": {"Y1": [0.12, -0.12], "Y3": [0.07, -0.07, 0.0]}, "list_of_orders": [{"order": "weak moments", "energy_meV_per_magnetic_atom": -13.6}, {"order": "spins opposed in none of the Y1–Y1 pairs at 3.69 Å and all at 5.30 Å (0.3 μB on Y)", "energy_meV_per_magnetic_atom": -13.1}, {"order": "spins opposed in all of the Y1–Y1 pairs at 3.69 Å and none at 5.30 Å", "energy_meV_per_magnetic_atom": -3.2}, {"order": "parallel spins", "energy_meV_per_magnetic_atom": 0}]}, "ground_state": {"method": "r²SCAN", "program": "dft", "energy_above_hull_meV_per_atom": 35}, "notes_on_the_results": {"notes": ["By their coarse meshes of k-points, the list's energies can be several meV off.", "The magnetic order is undecided, since the lowest states are too close to rank with confidence. One of them has a net moment of 0.5 μB per formula unit, and the values are for another. Spins are opposed in all of the Y1–Y3 pairs at 3.39 Å and in none of the Y1–Y1 pairs at 3.64 Å. DFT often gives a metal weak moments that the real one lacks, so this one's may not be real.", "This is the lowest state found from 14 collinear starts. The list's distances and energies, per magnetic atom, are from rougher runs with fewer k-points, on the structure relaxed from parallel spins. The order that ends lowest has none at 3.69 Å and 1/3 at 5.30 Å opposed. With the two compared states relaxed and with the full k-points, this state lies 18.8 meV per magnetic atom below parallel spins. The list leaves out the state without moments, which lies at +6.8. The atoms that count as magnetic here are half of the Y.", "In its magnetic order, a distortion strains the crystal by up to 0.3% and shifts atoms by up to 0.03 Å, which is averaged out in the structure that is given."]}}